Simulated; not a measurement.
{"property": "migration barrier, by several methods", "host": "ZrO2", "host_structure": "monoclinic", "defect": "interstitial Ti", "charge": 2, "unpaired_electrons": 0, "definition": "The highest point of the lowest path that was found on which the guest can travel without end in at least one direction, counted from the defect's lowest form (a form is a relaxed local minimum), at a fixed charge and spin. As for diffusion in equilibrium, the path needn't pass through that form, though a guest that starts there has to get out of it first. The guest may take a host atom's site while that atom stays beside it (within 3.3 Å for the lowest form, unless the path has a lower one, and about 4.7 Å on the way, or 0.3 Å more in the larger cell). It leaves out the energy to form the defect, and any trapping at others. That path is r²SCAN's, for travel along [1 0 1]. A rough first look in r²SCAN tried the charges +4, +3 and +2. This one was taken as the lowest of those over part of the gap. It needn't be the stable one at a given Fermi level.", "in_every_method": "The structures are r²SCAN's, in fixed supercells on the host's r²SCAN lattice, and the other methods' values are at those. A method shares the doubts of those that it builds on. There is no zero-point, thermal or spin–orbit term, and the two functionals have no added dispersion term. The values are for supercells with no spin polarisation, and a state with opposite moments on two parts of the defect can be lower. A charged cell has a uniform background, and no correction, which would nearly cancel in a barrier.", "check_against_measurements": "The only measured barriers of interstitials in oxides were of H, Li and He in TiO₂, SnO₂ and In₂O₃. The methods agreed far better with each other than with those. The search can miss a lower form or path, which no later method would mend, and a measured barrier can include trapping or be along a harder direction.", "methods": [{"method": "r²SCAN", "program": "dft", "how": "Plane-wave PAW DFT, on the host's r²SCAN lattice, with the supercell fixed and all atoms free. Forms were relaxed from many starts and joined by climbing-image elastic bands, in r²SCAN at 420 eV, in 96 sites with one mean-value k-point. The search then went on from its low forms and hops in 240 sites with the Γ point. In all it took 300 relaxations and 187 bands in r²SCAN. r²SCAN's barrier is from single points on the deciding structures, at 520 eV with one mean-value k-point. Those runs were made earlier, and aren't among the times below.", "known_error": "It missed 5 measured barriers in oxides by 0.42 eV on average (at worst 1.16 too low).", "doubts": ["Some of these results are doubtful; see the notes after them."], "barrier_eV": 2.6, "notes_on_the_results": {"doubts": ["If the spin changes on the way, to 2 unpaired electrons, the barrier in HSE06 could be as low as 2.35 eV. The crossing between the spins wasn't calculated. That was in the earlier runs, in which HSE06 also relaxed the structures."]}}, {"method": "HSE06", "program": "dft", "how": "r²SCAN's value, plus the change from r²SCAN to HSE06 in self-consistent single points, in 96 sites at 520 eV with one mean-value k-point.", "known_error": "It missed 5 measured barriers in oxides by 0.44 eV on average (at worst 1.17 too low).", "barrier_eV": 2.52}, {"method": "RPA+ on r²SCAN's orbitals", "program": "dft", "how": "r²SCAN's value, plus the change from r²SCAN to exact exchange with random-phase correlation and a local short-range correction, evaluated once on r²SCAN's orbitals. That is for the whole cell of 96 sites at 500 eV, without the cores' correlation, at the one k-point (½, ½, 0).", "known_error": "It missed 5 measured barriers in oxides by 0.47 eV on average (at worst 1.16 too low). Another k-point moved its change by up to 0.24 eV in a test with a small gap, and by 0.03 or less in four others.", "barrier_eV": 2.7, "each_run_with_its_scf": ["29.0 minutes on 32 vCPUs, with 25 GiB", "33.9 minutes on 32 vCPUs, with 25 GiB"]}, {"method": "RPA+ on HSE06's orbitals", "program": "dft", "how": "HSE06's value, plus the change from HSE06 to exact exchange with random-phase correlation and a local short-range correction, evaluated once on HSE06's orbitals. That is for the whole cell of 96 sites at 500 eV, without the cores' correlation, at the one k-point (½, ½, 0).", "known_error": "It missed 5 measured barriers in oxides by 0.47 eV on average (at worst 1.16 too low). Other k-points moved its change by up to 0.05 eV in five hops in Si and Ge.", "barrier_eV": 2.72, "each_run_with_its_scf": ["40.6 minutes on 32 vCPUs, with 37 GiB", "44.3 minutes on 32 vCPUs, with 37 GiB"]}, {"method": "CCSD(T) embedded in RPA+", "program": "dft", "how": "The value in RPA+ on HSE06's orbitals, plus the change when coupled cluster with singles, doubles and perturbative triples replaces it for a region around the defect, in the same cell and at the same k-point. It keeps about 8 to 11 virtual natural orbitals for each occupied one, with an MP2 correction for more. The rest of the crystal stays in RPA+.", "known_error": "It missed 5 measured barriers in oxides by 0.46 eV on average (at worst 1.13 too low). A larger region or more virtual orbitals moved it by up to 0.03 eV in five simple closed-shell hops.", "why_null": "It wasn't run, since a region of whole shells, with all the nearest neighbours of the atoms that change, would have over about 48 occupied orbitals, the limit that was set for these machines' memory.", "barrier_eV": null}], "structures": {"about": "r²SCAN's places in the smaller cell, in Å, of the atoms near the change, at the minimum and then at the saddle, where like atoms are paired by nearness. The saddle needn't lie beside the minimum, so the arrows needn't show a single hop, and an atom's periodic image may be nearer to the guest than the place that is shown.", "unit_cell_ang": [[5.154, 0.0, 0.0], [0.0, 5.226, 0.0], [-0.872, 0.0, 5.259]], "supercell_ang": [[-1.744, 0.0, 10.518], [9.436, 0.0, 5.259], [-0.872, 10.451, 5.259]], "atoms": ["Ti 0.00 0.00 0.00 → -0.67 0.35 -1.88", "Zr -0.82 -0.20 -3.75 → -0.37 -0.02 -4.45", "O -0.11 -0.82 -1.73 → 0.29 -1.15 -1.56", "O -1.88 1.34 -2.52 → -1.98 1.59 -2.52", "O 0.12 0.82 1.73 → -0.03 1.00 1.95", "O 0.36 -1.77 -4.38 → 0.46 -1.81 -4.51", "O 0.52 1.74 -0.85 → 0.41 1.59 -0.74", "O -0.51 -1.74 0.85 → -0.47 -1.76 0.87", "O -1.46 1.27 -5.13 → -1.61 1.36 -5.28", "O 0.97 0.85 -3.50 → 0.85 0.95 -3.11", "O -2.37 -1.38 -2.72 → -2.09 -1.17 -2.67", "O -1.97 -1.26 -5.33 → -1.90 -1.28 -5.50", "O 1.40 1.76 -6.13 → 1.06 1.33 -5.73", "O -2.18 1.20 0.10 → -2.26 1.22 0.01", "O 2.19 -1.21 -0.10 → 2.47 -1.31 -0.04", "Zr -1.88 -0.25 1.71 → -1.69 -0.25 1.54", "Zr 1.89 0.25 -1.70 → 1.99 0.17 -1.44", "Zr -1.25 2.85 -1.12 → -1.30 3.04 -1.06", "Zr -3.46 0.19 -1.53 → -3.54 0.21 -1.55", "Zr -1.32 -2.52 -1.11 → -1.22 -2.50 -1.04", "Zr 1.33 2.52 1.11 → 1.23 2.39 1.12", "O 0.78 -0.86 -7.02 → 0.84 -0.96 -7.10", "O -2.84 -1.30 -0.08 → -2.79 -1.30 -0.14", "O 2.85 1.29 0.08 → 2.84 1.28 0.14", "Zr -0.39 -2.43 -6.31 → -0.34 -2.48 -6.44"]}, "run_times": ["r²SCAN single point, in the DFT code, 2 runs (97 atoms): 11 s each on 16 vCPUs (AMD EPYC).", "HSE06 single point, in the DFT code, 2 runs (97 atoms): 76 to 90 s each on 16 vCPUs (AMD EPYC).", "RPA+ single point on r²SCAN's orbitals, in the DFT code, 2 runs (97 atoms): 1,740 to 2,035 s each on 32 vCPUs (AMD EPYC).", "RPA+ single point on HSE06's orbitals, in the DFT code, 2 runs (97 atoms): 2,441 to 2,658 s each on 32 vCPUs (AMD EPYC)."]}